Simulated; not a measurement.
{"formula": "C4H10Al3FNO13P3", "space_group": "P-1", "property": "electric field gradients and quadrupole couplings", "method": {"name": "r²SCAN+rVV10", "program": "dft", "known_error": "In our tests on 74 crystals, 83 quadrupole couplings of various elements lay typically 10% from the measured ones, and within 25% four times in five, though small ones can be far off."}, "notes": ["The gradients are for atoms at rest. Vzz is the tensor's principal value of largest size. A coupling is the size of eQVzz/h, for the isotope's tabulated quadrupole moment Q (Stone, IAEA, INDC(NDS)-0833, 2021). A site's number counts its element's sites in the structure's order.", "Our tests had no ²H, and no ¹⁴N in a molecule. Where water or a CH₃, NH₃ or NH₄ group turns, a measured coupling is an average, and can be far smaller.", "The remaining notes are on the crystal's structure and ground state.", "The gap in r²SCAN+rVV10 is typically 20 to 30% too narrow, by our tests."], "caution": "Some of these results are doubtful; see the notes after them.", "values": {"sites": {"N": {"Vzz_1e21_V_per_m2": -2.14, "asymmetry": 0.44, "isotope": "14N", "quadrupole_coupling_size_MHz": 1.06, "highest_NQR_line_MHz": 0.912}, "H1": {"Vzz_1e21_V_per_m2": 2.67, "asymmetry": 0.09, "isotope": "2H", "quadrupole_coupling_size_MHz": 0.185, "highest_NQR_line_MHz": 0.142}, "H2": {"Vzz_1e21_V_per_m2": 2.71, "asymmetry": 0.07, "isotope": "2H", "quadrupole_coupling_size_MHz": 0.187, "highest_NQR_line_MHz": 0.143}, "H3": {"Vzz_1e21_V_per_m2": 2.29, "asymmetry": 0.03, "isotope": "2H", "quadrupole_coupling_size_MHz": 0.158, "highest_NQR_line_MHz": 0.12}, "H4": {"Vzz_1e21_V_per_m2": 2.73, "asymmetry": 0.07, "isotope": "2H", "quadrupole_coupling_size_MHz": 0.189, "highest_NQR_line_MHz": 0.145}, "H5": {"Vzz_1e21_V_per_m2": 2.69, "asymmetry": 0.08, "isotope": "2H", "quadrupole_coupling_size_MHz": 0.186, "highest_NQR_line_MHz": 0.143}, "H6": {"Vzz_1e21_V_per_m2": 3.02, "asymmetry": 0.01, "isotope": "2H", "quadrupole_coupling_size_MHz": 0.208, "highest_NQR_line_MHz": 0.157}, "H7": {"Vzz_1e21_V_per_m2": 2.65, "asymmetry": 0.07, "isotope": "2H", "quadrupole_coupling_size_MHz": 0.183, "highest_NQR_line_MHz": 0.141}, "H8": {"Vzz_1e21_V_per_m2": 2.54, "asymmetry": 0.05, "isotope": "2H", "quadrupole_coupling_size_MHz": 0.176, "highest_NQR_line_MHz": 0.134}, "H9": {"Vzz_1e21_V_per_m2": 2.7, "asymmetry": 0.06, "isotope": "2H", "quadrupole_coupling_size_MHz": 0.187, "highest_NQR_line_MHz": 0.143}, "H10": {"Vzz_1e21_V_per_m2": 2.58, "asymmetry": 0.06, "isotope": "2H", "quadrupole_coupling_size_MHz": 0.178, "highest_NQR_line_MHz": 0.136}, "Al1": {"Vzz_1e21_V_per_m2": 0.3, "asymmetry": 0.85, "Vzz_axis": "at 78° to its shortest bond (to O)", "isotope": "27Al", "quadrupole_coupling_size_MHz": 1.08, "highest_NQR_line_MHz": 0.293}, "Al2": {"Vzz_1e21_V_per_m2": -0.77, "asymmetry": 0.05, "Vzz_axis": "at 29° to its shortest bond (to O)", "isotope": "27Al", "quadrupole_coupling_size_MHz": 2.73, "highest_NQR_line_MHz": 0.819}, "Al3": {"Vzz_1e21_V_per_m2": 0.83, "asymmetry": 0.58, "Vzz_axis": "at 90° to its shortest bond (to O)", "isotope": "27Al", "quadrupole_coupling_size_MHz": 2.95, "highest_NQR_line_MHz": 0.836}, "C1": {"Vzz_1e21_V_per_m2": 4.03, "asymmetry": 0.11}, "C2": {"Vzz_1e21_V_per_m2": 3.79, "asymmetry": 0.37}, "C3": {"Vzz_1e21_V_per_m2": 3.92, "asymmetry": 0.13}, "C4": {"Vzz_1e21_V_per_m2": 3.49, "asymmetry": 0.39}, "P1": {"Vzz_1e21_V_per_m2": 1.83, "asymmetry": 0.48}, "P2": {"Vzz_1e21_V_per_m2": -1.54, "asymmetry": 0.97}, "P3": {"Vzz_1e21_V_per_m2": -2.55, "asymmetry": 0.51}, "O1": {"Vzz_1e21_V_per_m2": 9.41, "asymmetry": 0.47, "isotope": "17O", "quadrupole_coupling_size_MHz": 5.82, "highest_NQR_line_MHz": 1.68}, "O2": {"Vzz_1e21_V_per_m2": -19.2, "asymmetry": 0.86, "isotope": "17O", "quadrupole_coupling_size_MHz": 11.9, "highest_NQR_line_MHz": 3.22}, "O3": {"Vzz_1e21_V_per_m2": 9.79, "asymmetry": 0.16, "isotope": "17O", "quadrupole_coupling_size_MHz": 6.06, "highest_NQR_line_MHz": 1.81}, "O4": {"Vzz_1e21_V_per_m2": 9.63, "asymmetry": 0.29, "isotope": "17O", "quadrupole_coupling_size_MHz": 5.96, "highest_NQR_line_MHz": 1.76}, "O5": {"Vzz_1e21_V_per_m2": 9.53, "asymmetry": 0.34, "isotope": "17O", "quadrupole_coupling_size_MHz": 5.9, "highest_NQR_line_MHz": 1.73}, "O6": {"Vzz_1e21_V_per_m2": 10.2, "asymmetry": 0.14, "isotope": "17O", "quadrupole_coupling_size_MHz": 6.29, "highest_NQR_line_MHz": 1.88}, "O7": {"Vzz_1e21_V_per_m2": 9.76, "asymmetry": 0.26, "isotope": "17O", "quadrupole_coupling_size_MHz": 6.04, "highest_NQR_line_MHz": 1.79}, "O8": {"Vzz_1e21_V_per_m2": 9.81, "asymmetry": 0.22, "isotope": "17O", "quadrupole_coupling_size_MHz": 6.07, "highest_NQR_line_MHz": 1.8}, "O9": {"Vzz_1e21_V_per_m2": 10.2, "asymmetry": 0.18, "isotope": "17O", "quadrupole_coupling_size_MHz": 6.33, "highest_NQR_line_MHz": 1.89}, "O10": {"Vzz_1e21_V_per_m2": 10.7, "asymmetry": 0.01, "isotope": "17O", "quadrupole_coupling_size_MHz": 6.62, "highest_NQR_line_MHz": 1.99}, "O11": {"Vzz_1e21_V_per_m2": 10.0, "asymmetry": 0.15, "isotope": "17O", "quadrupole_coupling_size_MHz": 6.21, "highest_NQR_line_MHz": 1.85}, "O12": {"Vzz_1e21_V_per_m2": 9.55, "asymmetry": 0.28, "isotope": "17O", "quadrupole_coupling_size_MHz": 5.91, "highest_NQR_line_MHz": 1.75}, "O13": {"Vzz_1e21_V_per_m2": 10.6, "asymmetry": 0.08, "isotope": "17O", "quadrupole_coupling_size_MHz": 6.58, "highest_NQR_line_MHz": 1.97}, "F": {"Vzz_1e21_V_per_m2": -6.77, "asymmetry": 0.55}}}, "structure": {"cell": {"a": 9.072, "b": 9.18, "c": 9.276, "alpha": 85.41, "beta": 75.69, "gamma": 89.42}, "sites": [["N", "2i", 0.1489, 0.286, 0.0228], ["H", "2i", 0.0596, 0.7949, -0.0052], ["H", "2i", 0.0028, 0.3696, 0.8908], ["H", "2i", 0.0971, 0.3364, 0.1194], ["H", "2i", 0.0333, 0.153, 0.7363], ["H", "2i", 0.1149, 0.0856, 0.15], ["H", "2i", 0.2386, 0.3494, 0.9611], ["H", "2i", 0.3093, 0.9509, -0.027], ["H", "2i", 0.21, 0.2359, 0.7286], ["H", "2i", 0.2971, 0.1665, 0.1289], ["H", "2i", 0.3732, 0.1166, 0.8633], ["Al", "2i", 0.1351, 0.4334, 0.4181], ["Al", "2i", 0.3736, 0.8433, 0.4243], ["Al", "2i", 0.3893, 0.6216, 0.8463], ["C", "2i", 0.0377, 0.263, 0.931], ["C", "2i", 0.1134, 0.1747, 0.8024], ["C", "2i", 0.2098, 0.1431, 0.0715], ["C", "2i", 0.2736, 0.0586, 0.9365], ["P", "2i", 0.1676, 0.6362, 0.6509], ["P", "2i", 0.3811, 0.6208, 0.1745], ["P", "2i", 0.3741, 0.1809, 0.4062], ["O", "2i", 0.0065, 0.3627, 0.3045], ["O", "2i", 0.1631, 0.0374, 0.8553], ["O", "2i", 0.2304, 0.788, 0.5807], ["O", "2i", 0.2167, 0.6073, 0.7995], ["O", "2i", 0.234, 0.5202, 0.5453], ["O", "2i", 0.2239, 0.2578, 0.4386], ["O", "2i", 0.2698, 0.4981, 0.242], ["O", "2i", 0.353, 0.6828, 0.0248], ["O", "2i", 0.3493, 0.0248, 0.369], ["O", "2i", 0.3708, 0.7488, 0.2704], ["O", "2i", 0.4466, 0.1767, 0.5398], ["O", "2i", 0.4545, 0.4405, 0.8565], ["O", "2i", 0.4865, 0.2551, 0.269], ["F", "2i", 0.0249, 0.6087, 0.4161]], "relaxed_in": "r²SCAN+rVV10", "starting_structure": "a measured one from the Crystallography Open Database"}, "ground_state": {"method": "r²SCAN+rVV10", "program": "dft", "energy_above_hull_meV_per_atom": 83, "magnetic_order": "none"}, "notes_on_the_results": {"notes": ["By Löwdin's projections, Al1's p orbital along the axis of Vzz holds 0.38 electrons, and the two across it 0.40 each on average; Al2's p orbital along the axis of Vzz holds 0.37 electrons, and the two across it 0.36 each on average; Al3's p orbital along the axis of Vzz holds 0.37 electrons, and the two across it 0.38 each on average. These counts move charge from anions to cations, so they compare only between sites with like neighbours, and to about 0.03 electron. In our tests an imbalance of under 0.2 electron followed the gradient poorly.", "Where the asymmetry is near 1, Vzz's sign and axis say little.", "The remaining notes are on the crystal's structure and ground state.", "The crystal's relaxation moved far from the starting structure."]}, "run_times": {"this_property": ["r²SCAN+rVV10 single point with electric field gradients (70 atoms, 60 k-points): 38 s on 16 vCPUs (AMD EPYC).", "r²SCAN+rVV10 single point (70 atoms, 60 k-points): 64 s on 16 vCPUs (AMD EPYC).", "Together these used 27 vCPU-minutes."]}}